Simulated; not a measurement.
{"formula": "CsNaPtAs2", "space_group": "Cmcm", "property": "effective masses", "method": {"name": "r²SCAN+rVV10 without spin–orbit coupling or phonons, as the bare bands' conductivity masses, averaged over each edge's carriers at 300 K", "program": "The DFT code and BoltzTraP2 26.3.1"}, "notes": ["A carrier's mass is the harmonic mean over directions.", "The distance to the next band is the least at one k-point, among the states within 0.1 eV of the edge.", "Spin–orbit coupling on its heavy atoms can change the masses markedly.", "Coordinates of k are in the reciprocal axes of the conventional cell."], "caution": "Some of these results are doubtful; see the notes after them.", "structure": {"cell": {"a": 6.822, "b": 12.778, "c": 6.104}, "sites": [["Cs", "4c", 0, 0.4012, 0.25], ["Na", "4c", 0, 0.8003, 0.25], ["Pt", "4a", 0, 0, 0], ["As", "8g", 0.177, 0.1237, 0.25]], "relaxed_in": "r²SCAN+rVV10", "starting_structure": "a calculated one, made by putting other elements into a structure from the Materials Project or the Crystallography Open Database and relaxing it with the learned potential PET-OMat"}, "values": {"electron_mass_mₑ": 0.96, "electron_masses_by_direction_mₑ": {"along a": 0.41, "along c": 2.1, "along b": 5.1}, "electron_density_of_states_mass_mₑ": 2.4, "effective_density_of_conduction_states_at_300_K_per_cm3": 9.2e+19, "conduction_bottom_at": "zone-boundary point k = (0.5, 0.5, 0)", "distance_to_the_next_conduction_band_eV": 0.1, "hole_mass_mₑ": 0.4, "hole_masses_by_direction_mₑ": {"along c": 0.14, "along b": 2.7, "along a": 5.5}, "hole_density_of_states_mass_mₑ": 1.3, "effective_density_of_valence_states_at_300_K_per_cm3": 3.6e+19, "valence_top_at": "zone-boundary point k = (0, 1, 0)", "distance_to_the_next_valence_band_eV": 1.15}, "ground_state": {"method": "r²SCAN+rVV10", "program": "dft", "energy_above_hull_meV_per_atom": 38, "magnetic_order": "none"}, "notes_on_the_results": {"notes": ["HSE06 puts the conduction bottom at Γ, so the electrons' masses may differ from these.", "The gap of these bands, 0.44 eV, is well under HSE06's with spin–orbit coupling, 0.91, so a light band's mass is probably too light.", "The remaining notes are on the crystal's structure and ground state.", "In r²SCAN+rVV10, a gap as narrow as this crystal's is often half the real one, or less."], "on_the_method": {"known_error": "These bands' gap is far from HSE06's, which our tests don't cover, and a light band's mass can then be off by a factor of two or more."}}, "run_times": {"this_property": ["r²SCAN+rVV10 single point with band energies, 6 runs (10 atoms, 96 k-points): from 9 s (bands at 252 k-points) to 24 s (bands at 320 k-points) on 16 vCPUs (Intel Xeon), summing to 91 s.", "BoltzTraP2, band interpolation and Boltzmann transport (10 atoms, 3 bands, 764 irreducible k-points): 23 s on 4 vCPUs (AMD EPYC).", "Together these used 26 vCPU-minutes."]}}